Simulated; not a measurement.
{"formula": "Zr3GeO8", "space_group": "I-42m", "property": "point defect", "of": {"defect": "F on O's site", "site": ["O", "8i", 0.2132, 0.2132, 0.4113]}, "method": {"name": "HSE06 supercell at one k-point, with the atoms relaxed from where r²SCAN left them after a search in PBEsol, and corrected for its size, with r²SCAN's changes of energy in a larger supercell of 144 atoms", "program": "VASP 6.6.1, with our DFT code for the band gap and the permittivities, and pydefect 0.10.1 for the correction", "known_error": "Twenty donors' levels were 0.13 eV from measured ones on average, but the eight deeper than 0.1 eV were 0.3 off and the worst 1.2; those tests had no larger supercell and no relaxation in the hybrid."}, "notes": ["A charge more negative than −1 would be unusual for this defect, and isn't counted. Its last electrons may be trapped on the host's atoms beside it.", "Only the nearest neighbours are listed, so longer bonds may be left out. An element's sites are numbered in the order in which the structure lists them.", "The remaining notes are on the crystal's structure and ground state.", "The gap in r²SCAN is typically 20 to 30% too narrow, by our tests."], "caution": "Some of these results are doubtful; see the notes after them.", "structure": {"cell": {"a": 5.015, "c": 10.493}, "sites": [["Zr", "2a", 0, 0, 0], ["Zr", "4d", 0, 0.5, 0.25], ["Ge", "2b", 0, 0, 0.5], ["O", "8i", 0.1961, 0.1961, 0.1598], ["O", "8i", 0.2132, 0.2132, 0.4113]], "relaxed_in": "r²SCAN", "starting_structure": "a measured one from the Crystallography Open Database"}, "values": {"host_band_gap_eV": 5.72, "stable_charges": [1, -1], "further_charges_may_be_stable": true, "transition_levels": [{"charges": "+1/-1", "above_valence_band_eV": 4.55, "below_conduction_band_eV": 1.17}]}, "ground_state": {"method": "r²SCAN", "program": "our DFT code", "energy_above_hull_meV_per_atom": 2, "magnetic_order": "none"}, "notes_on_the_results": {"notes": ["Charges from +1 to −3 were calculated, in a supercell of 60 atoms whose images lie 9.5 Å apart. There, at one mean-value k-point, away from Γ, VASP relaxed 31 defect structures with PBEsol, and then, with r²SCAN, the best at each charge that the defect held. A relaxation stops, often at its first step in the second functional, once it is predicted to gain under 4 meV more in the first or 8 meV in the second, and that gain is counted. One that runs out of steps may have up to 50 meV left. The size correction (after Kumagai and Oba) uses a static permittivity of 16 to 27 by axis. Each of two sites of O had its own search through the charges. The numbers here are for the site O2, on which the defect costs least in r²SCAN, to within 0.05 eV, at a charge of −1.", "VASP then relaxed the perfect cell and six of the defect's structures in HSE06, on the same lattice. The perfect cell's atoms hardly moved. The valence-band top is the perfect cell's highest level, moved by r²SCAN's step from its k-point to the true top, and the gap of 5.7 eV is HSE06's by our DFT code.", "The study in r²SCAN has these doubts. At a charge of −3, but for the move of the conduction-band bottom to HSE06's, electrons are bound hardly more deeply than in the perfect crystal, if at all, and may lie on the host. So that charge isn't counted. Whether a charge more negative than −1 is stable isn't known, since that turns on an energy that this method can't give. The hybrid started only from its structures, so a level beside a charge of −3 isn't settled here either.", "With r²SCAN, VASP also relaxed the states that are stable or nearly so in a larger supercell, of 144 atoms whose images lie 11.9 Å apart, and corrected them likewise. That changed their energies by −0.01 eV at +1, +0.02 eV at 0, +0.03 eV at −1, −0.01 eV at −2 and +0.04 eV at −3. HSE06 wasn't run in that cell, and its energies at those charges are given the same changes.", "As the Fermi level rises through the gap, the defect's charge seems to go from +1 to −1, then −3. (+1/−1) lies 4.55 eV above the valence-band top and 1.17 eV below the conduction-band bottom. It takes more than one electron at once (negative U), and there the charge 0 lies 0.50 eV higher. (−1/−3) isn't settled, and came out 5.19 eV above the valence-band top and 0.54 eV below the conduction-band bottom. It takes more than one electron at once (negative U), and there the charge −2 lies 0.29 eV higher.", "Counting from the valence-band top, the study from r²SCAN's energies, in the same gap, has (+1/−1) at 4.50 eV; (−1/−3) at 5.28 eV. Not all of that study's levels are settled.", "At a charge of +1, it has 1 Ge at 1.95 Å and 3 Zr at 2.40 to 2.66 Å, where O had 1 Ge at 1.77 Å and 3 Zr at 2.24 to 2.47 Å. At a charge of −1, it has 2 Zr at 2.12 to 2.23 Å, 6 O at 2.22 to 2.52 Å and 1 Ge at 2.31 Å, where O had 1 Ge at 1.77 Å, 3 Zr at 2.24 to 2.47 Å and 1 O at 2.69 Å, and lies 1.4 Å off the site. At a charge of −3, it has 2 Zr at 2.13 to 2.24 Å, 1 Ge at 2.27 Å and 4 O at 2.31 to 2.59 Å, where O had 1 Ge at 1.77 Å, 3 Zr at 2.24 to 2.47 Å and 3 O at 2.58 to 2.74 Å, and lies 0.5 Å off the site.", "The defect's own relaxation in HSE06 gained 0.01 eV at +1, 0.02 eV at 0, 0.01 eV at −1, 0.03 eV at −2 and 0.05 eV at −3.", "The following capture's numbers are only for information, and aren't settled, since one of its two states isn't counted as stable. At a charge of −1 the defect can capture a hole from the valence-band top, which frees 4.06 eV. The atoms then move, by 8.5 amu^½ Å in mass-weighted distance, and give 1.87 eV to phonons, so the emission peaks at 2.19 eV. Of that relaxation, 0.35 eV is the correction for the cell's size, mostly for the ions' polarisation beyond it. The motion and its forces are only those within the cell. By the forces that set off that motion, the phonons' mean energy is 47 meV, and so the Huang–Rhys factor is 40. That makes the band 0.69 eV wide at half its height in the cold, and 0.82 eV at 300 K. The two states' parabolas cross 0.64 eV up, which is the classical barrier to capture without light. Any error in HSE06's gap passes into these energies. This capture is at the level (0/−1), 4.06 eV above the valence-band top and 1.67 eV below the conduction-band bottom. That isn't among the levels above, since the state at a charge of 0 misses being stable by 0.50 eV where it comes nearest. In that state, with one unpaired electron and 42% of the atoms' spin on one Ge, it has 3 Zr at 2.18 to 2.46 Å, 1 Ge at 2.29 Å and 3 O at 2.43 to 2.57 Å, where O had 1 Ge at 1.77 Å, 3 Zr at 2.24 to 2.47 Å and 3 O at 2.58 to 2.64 Å.", "The levels on the other site are only for information, and are from r²SCAN's energies in the first supercell, counted from HSE06's valence-band top. On O1 it costs 0.32 eV less in mid-gap, and has (+1/−1) at 4.96 eV.", "HSE06 often makes so wide a gap too narrow, by a few tenths of an eV or, in the widest, by over 2 eV, so levels may lie further from one edge or both than is given, and one just inside the true gap may be missed."]}, "run_times": {"this_property": ["Our DFT code, r²SCAN single point (12 atoms, 75 k-points): 4 s on 4 vCPUs (AMD EPYC 9R45).", "Our DFT code, HSE06 single point with band energies (12 atoms, 75 k-points, bands at 6 k-points): 53 s on 16 vCPUs (AMD EPYC).", "Our DFT code, r²SCAN single point with band energies (12 atoms, 147 k-points, bands at 4 k-points): 10 s on 4 vCPUs (Intel Xeon 6975P-C).", "Our DFT code, r²SCAN DFPT Γ-point phonons, permittivity and Born charges with their ground state (12 atoms, 75 k-points, 75-point k-mesh for the density and further k-points of its own for the field's response): 77 s on 4 vCPUs (Intel Xeon Platinum 8488C).", "pydefect, finite-size charge corrections, 53 runs: 2 to 5 s each on 4 vCPUs, summing to 1.8 min.", "Its runs, timed or not, include those on the perfect crystal, and the semilocal search for the defect's structures."]}}